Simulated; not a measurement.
{"formula": "Ba3Pd2Ga3", "space_group": "Cmcm", "property": "optical response and colour of a metal", "method": {"name": "r²SCAN", "program": "dft", "known_error": "In our tests on 21 metals, its reflectance near 633 nm missed the measured one by 4 percentage points in the median, but by 19 to 28 in copper, TiN and AuAl₂, and in an earlier test by 38 in VN."}, "notes": ["The spectrum is that of independent particles, without local fields or spin–orbit coupling. The free electrons' damping isn't calculated, but taken as 0.1 eV. The transitions between bands are smeared by 0.1 eV, and their lifetimes, which would smooth peaks and dips, are left out.", "A reflectance is a flat surface's at normal incidence, and the colour is that of its mirror reflection in daylight. They and ε are means over polarisations. The film is free-standing and has that mean ε, and the sunlight is AM1.5G. The sphere is far smaller than the wavelength, and a value for a range is a mean over photon energy.", "The lowest plasmon is taken as the first energy at which ε₁ rises through zero with an ε₂ under 2, or under 5 if that zero is sharp. The strongest peak of energy loss can lie far higher. Over 8 eV ε₁ often grazes zero, so the plasmon can be many eV wide, and another zero could have counted. Its energy hasn't been tested against measurement."], "values": {"unscreened_plasma_energy_of_free_electrons_eV": 2.86, "least_unscreened_plasma_energy_over_polarisations_eV": 2.03, "polarisation_of_plasmon_and_onset": "along a", "lowest_plasmon_eV": 9.78, "interband_onset_eV": null, "reflectance_percent": {"450 nm": 47, "550 nm": 49, "633 nm": 55, "650 nm": 57}, "permittivity_at_633_nm": {"ε1": -4.7, "ε2": 11}, "interband_ε2": {"0.5 eV": 65, "0.75 eV": 48, "1 eV": 30, "1.25 eV": 22, "1.5 eV": 17, "2 eV": 10, "3 eV": 7.7, "5 eV": 3.4}, "plasmonic_quality_−ε1/ε2_at_633_nm": 0.43, "colour_CIELAB": {"L*": 76, "a*": 3, "b*": 3, "C*": 4}, "sunlight_absorbed_by_an_opaque_piece_percent": 42, "daylight_through_a_10_nm_film_percent": 38, "width_of_hyperbolic_range_eV": 0.0, "absorption_of_a_small_sphere_in_water_um2_per_um3": {"400 to 700 nm": 27, "700 to 1350 nm": 6.6}, "mean_interband_ε2_from_800_to_2500_nm": 34}, "structure": {"cell": {"a": 4.341, "b": 12.228, "c": 16.73}, "sites": [["Ba", "4c", 0, 0.1539, 0.25], ["Ba", "8f", 0, 0.4492, 0.1031], ["Pd", "8f", 0, 0.261, 0.61], ["Ga", "4c", 0, 0.8529, 0.25], ["Ga", "8f", 0, 0.1819, 0.0351]], "relaxed_in": "r²SCAN", "starting_structure": "a calculated one from the Alexandria database"}, "ground_state": {"method": "r²SCAN", "program": "dft", "energy_above_hull_meV_per_atom": 67, "magnetic_order": "none"}, "notes_on_the_results": {"notes": ["The free electrons' plasma energy is 2.86 eV (4.0 along a, 2.0 along b and 2.2 along c). The plasmon is given for light polarised along a, where the crystal conducts best. That polarisation's ε₁ first rises through zero at 5.56 eV, but with an ε₂ of 2.4 that is too damped to count as a plasmon. With such a loss a zero counts only if its width is under a fifth of its energy, and this one's width is 1.74 eV. The lowest zero that is sharp, or has little loss, is the plasmon at 9.78 eV.", "Up to 8 eV, the mean ε₂ of the transitions between bands has a local peak of 3.6 at 6.2 eV. For light polarised along a, the ε₂ of the transitions between bands is already over 1 at 0.3 eV, the lowest energy that is looked at, so no onset is given. A clear window, in which it stays under 1 just above the plasmon, is looked for only where the plasmon lies under 5 eV.", "At 633 nm, by axis, ε is −6.4 + 11i along a, −1.0 + 12i along b and −6.7 + 10i along c. Depending on the polarisation, it reflects 59% along a, 47% along b and 60% along c, a contrast of 13 points.", "Between 0.5 and 5 eV, a small sphere of it in water absorbs with its most prominent peak at 4.93 eV, where its cross-section for each volume is 113 μm² per μm³ and ε is −2.4 + 3.7i for the polarisation that absorbs most. The sphere's plasmon needs ε₁ near −3.5 and a small ε₂.", "From 5.55 eV to 6.47 eV, ε₁ is negative for one polarisation and positive for another, and that is the widest of several such stretches. But to count as hyperbolic it has to be larger in size than ε₂ in both, and no such range is 0.05 eV wide. Within that stretch it comes nearest at 5.81 eV, where ε is 0.54 + 2.7i along a, 0.42 + 3.5i along b and −0.53 + 2.6i along c."]}, "run_times": {"this_property": ["r²SCAN single point with independent-particle optics (16 atoms, 180 k-points, 279 bands, k·p interpolation between the k-points): 2.5 min on 16 vCPUs (Intel Xeon)."]}}